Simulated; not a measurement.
{"formula": "Na3Tl3RuO8", "space_group": "C2/m", "property": "magnetic ground state among collinear orders", "method": {"name": "r²SCAN", "program": "dft", "known_error": "On oxides and halides that come out as metals without a U in our tests, it told rightly whether a magnet has a net moment or is an antiferromagnet in 25 of 44, and gave moments to 32 of 38 that have no magnetic order. Its competing phases and elements may have used any of our builds. Put on one zero, their energies agreed within 0.13 meV per atom in nine of ten, but about one magnetic run in fifty ended in another state."}, "notes": ["The moments are spins alone, and a site's is that within a sphere whose radius is about 0.4 of its atom's shortest bond. That holds only a third to three quarters of a 4d or 5d ion's spin.", "A label such as O4 counts that element's sites, in the structure's order.", "The values with spin–orbit coupling rest on a further run, with no atom moved and the spins started along c. All the others leave it out.", "Without a U, r²SCAN can turn an insulating oxide or halide with moments into a metal.", "The magnetic orders were compared without spin–orbit coupling, which is strong on Ru, and can change which is lowest.", "r²SCAN can give a metal moments that are too large, or that the real one lacks, and can choose the wrong order."], "caution": "Some of these results are doubtful; see the notes after them.", "values": {"magnetic_order": "ferromagnetic", "kind_of_order_is_decided_in_this_method": false, "net_moment_μB_per_formula_unit": 2.0, "magnetisation_T": 0.11, "site_moments_μB": {"Ru": 1.22, "O4": 0.06, "O6": 0.04, "O5": 0.05, "O3": 0.05}, "spin_polarisation_at_fermi_level_percent": -100, "whole_band_gap_of_the_insulating_spin_eV": 1.07, "with_spin_orbit": {"sizes_of_spin_moments_μB": {"Ru": 1.22}, "net_spin_moment_μB_per_formula_unit": 1.99}, "without_it_on_the_same_k_points": {"sizes_of_spin_moments_μB": {"Ru": 1.22}, "net_spin_moment_μB_per_formula_unit": 2.0}, "list_of_orders": [{"order": "spins opposed in half of the Ru–Ru pairs at 6.67 Å", "energy_meV_per_magnetic_atom": -3.1}, {"order": "parallel spins", "energy_meV_per_magnetic_atom": 0}, {"order": "spins opposed in 7/12 of the Ru–Ru pairs at 6.67 Å", "energy_meV_per_magnetic_atom": 33}, {"order": "spins opposed in 2/3 of the Ru–Ru pairs at 6.67 Å", "energy_meV_per_magnetic_atom": 103}]}, "structure": {"cell": {"a": 11.487, "b": 6.725, "c": 11.493, "beta": 108.76}, "sites": [["Na", "2a", 0, 0, 0], ["Na", "2d", 0, 0.5, 0.5], ["Na", "8j", 0.0005, 0.2495, 0.2512], ["Tl", "4e", 0.25, 0.25, 0], ["Tl", "4f", 0.25, 0.25, 0.5], ["Tl", "4i", 0.2483, 0, 0.749], ["Ru", "4i", 0.2501, 0, 0.25], ["O", "4i", 0.1353, 0, 0.8696], ["O", "4i", 0.1501, 0, 0.3644], ["O", "4i", 0.3507, 0, 0.1399], ["O", "4i", 0.3627, 0, 0.6287], ["O", "8j", 0.1492, 0.2102, 0.1455], ["O", "8j", 0.1488, 0.2883, 0.6431]], "relaxed_in": "r²SCAN", "starting_structure": "a calculated one from the Alexandria database"}, "ground_state": {"method": "r²SCAN", "program": "dft", "energy_above_hull_meV_per_atom": 21}, "notes_on_the_results": {"notes": ["By their coarse meshes of k-points, the list's energies can be several meV off.", "The polarisation is averaged over about 0.1 eV, and is negative since it favours the minority spin.", "The crystal's relaxation began in space group R-3m with 15 atoms in the primitive cell, and didn't keep that symmetry.", "The magnetic order is undecided, since an order that lay near or below parallel spins in rougher runs has no final run on this structure. The values are for the lowest that has one.", "This is the lowest state found from eight collinear starts. The list's distances and energies, per Ru, are from rougher runs with fewer k-points, on the structure to which parallel spins first relaxed. With the two compared states relaxed and with the full k-points, the best other state (spins opposed in 7/12 of the pairs at 6.67 Å) lies 9.2 meV per Ru higher. The list leaves out further states, from +94 up.", "Parallel spins gain 17.7 meV per Ru on leaving the crystal's symmetry, under which the electrons share a degenerate level's orbitals equally. That comes from filling some of those orbitals rather than others, together with the distortion, and mostly from the filling if the atoms hardly move.", "Another order, which lay 3.1 meV per Ru below parallel spins in the rougher runs, has no final run on this state's structure. So their lead may be smaller.", "It is a half-metal, with its gap in the majority spin."]}}